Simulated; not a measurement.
{"molecule": "ZrCpCl", "what": "How chloro(cyclopentadienyl)zirconium ionises, takes up an electron and breaks into ions, in the gas", "formula": "C5H5ClZr", "ligands": {"Cp": "cyclopentadienyl"}, "about": "Each species is calculated as one molecule in vacuum, in its lowest form found. Molecules are chosen to fill series, and some have never been made.", "series": ["The ions of MCpCl, in the gas", "The ions of ZrClX, in the gas", "The ions of ZrCpX, in the gas", "The ions of ZrCpₙCl, in the gas", "The ions of ZrCp₂₋ₙClₙ, in the gas", "The ions of ZrCpClₙ, in the gas", "Ions by the loss of Cp from MCpCl, in the gas", "Ions by the loss of X from ZrClX, in the gas", "Ions by the loss of Cp from ZrCpX, in the gas", "Ions by the loss of Cp from ZrCpClₙ, in the gas", "Ions by the loss of Cl from MCpCl, in the gas", "Ions by the loss of Cl from ZrClX, in the gas", "Ions by the loss of X from ZrCpX, in the gas", "Ions by the loss of Cl from ZrCpₙCl, in the gas", "Ions by the loss of Cl from ZrCpClₙ, in the gas"], "method": {"program": "PySCF 2.15.1, with density fitting. Our own code converges most of its orbitals, by direct minimisation, moves the atoms, and does some of its sums in a faster order.", "structures": "Relaxed in ωB97X-D3(BJ) and def2-TZVP (def2-SVP on C and H past 12 atoms), with core potentials beyond Kr, and with diffuse s and p functions for an anion. Differences of its forces gave the harmonic vibrations. Hirshfeld's charges and spins rest on spherical, spin-restricted Hartree–Fock atoms in their ground configurations, with fractional fillings.", "search": "A neutral's shapes, conformers and spins were searched with the learned potential OrbMol-v2, and then with DFT. Each ion was relaxed in its likely spins, first in def2-SVP, from the neutral's structure, from forms that the potential proposed and, with up to 8 atoms, from stretched and bent ones. It's the lowest form that any start reached, even if its bonds changed. Other isomers weren't searched for, and may lie lower.", "energies": "Differences of single points on those structures, with all electrons and scalar relativity (X2C), in x2c-TZVPPall with diffuse s, p and d functions (on H, x2c-TZVPall with a diffuse s). Each electronic state is the lowest found in ωB97X-D3(BJ), and the other methods start from it. Open shells are unrestricted, and so is a singlet where that was found to lower it. The main method is ωB97M-V, whose VV10 term is added after convergence, and B2GP-PLYP is a double hybrid. Each species has the spin that is lowest in ωB97M-V, unless all three other functionals put another lower. PBE0, and r²SCAN more so, tend to spread a hole or an extra electron too widely, which makes such ions too stable. An anion counts only if it holds its electron, in ωB97M-V and at its own structure, since the energy of one that doesn't depends on the basis.", "CCSD(T)": "On BHandHLYP's determinant of the same state, in x2c-QZVPPall with diffuse s to f functions (on H, x2c-TZVPPall with diffuse s and p). The empty orbitals are cut to the natural ones with fillings over about 10⁻⁴, and MP2 adds the rest. The valence is correlated, with the outer core of groups 1 to 12 and the filled d shell of groups 13 and 14. It isn't extrapolated to a complete basis.", "shared_terms": "Every method's value includes the same spin–orbit shift, from two-component X2C with Boettger's screening, in a split-valence basis, with 30% exact and 70% non-collinear Slater exchange, whose spin part is scaled where a transition metal's spin would otherwise change. In tests that scaling itself lowered a state by up to 0.14 eV (2% of an ionisation energy), and which states had it isn't recorded. The shift can also miss much of a degenerate level's lowering, which matters most in small radicals of heavy metals. Adiabatic values and thresholds are for 0 K, with the same unscaled zero-point energies. Vertical ones have none. An affinity is positive where the anion lies below the neutral.", "neutrals_whose_search_was_refined_in_PBE0-D3(BJ)_in_dft": ["ZrCl", "Cp"]}, "checks_against_measurements": ["On 24 measured vertical ionisation energies of transition metals' compounds (d⁰ and d¹⁰ halides and oxides, metallocenes and two carbonyls), ωB97M-V is off by a mean of 0.22 eV (2.3%), which passes the limit of 5% that was set beforehand, as do its trends. It had no case like this one, so this counts as unchecked.", "On 23 measured adiabatic ionisation energies of transition metals' compounds (small oxides, carbonyls, Cp compounds and three monofluorides), ωB97M-V is off by a mean of 0.22 eV (2.9%), which passes the limit of 5% that was set beforehand, as do its trends. It had no case like this one, so this counts as unchecked.", "On 36 measured adiabatic electron affinities of transition metals' compounds (mostly oxides and carbonyls, with only two halides), ωB97M-V is off by a mean of 0.20 eV (9.8%), which passes the limit of 12% that was set beforehand, as do its trends. It had no case like this one, so this counts as unchecked.", "On 14 measured vertical detachment energies (two thirds of them of metal halides' closed-shell anions), ωB97M-V is off by a mean of 0.13 eV (2.7%), but that is too few to judge. It gave no value for 1 more. Its mean signed error is -2.0%, and its largest is 0.22 eV. Its differences between related molecules are 17% off, and 5 of the 5 that are clearly not zero have the right sign. The other methods' mean errors are PBE0-D3(BJ) 11.1% on 14, r²SCAN-D4 15.0% on 14, B2GP-PLYP-D3(BJ) 5.4% on 14, CCSD(T) 1.2% on 14.", "On 16 measured thresholds of dissociative ionisation (of halomethanes, three hydrides and three carbonyls), ωB97M-V is off by a mean of 0.25 eV (2.1%), which passes the limit of 3% that was set beforehand, as do its trends. It had no case like this one, so this counts as unchecked.", "Vertical affinities and the other thresholds have no check of their own."], "check_of_the_search": "120 of these molecules, of up to 25 atoms, were drawn at random and calculated again from other starts, with twice the search. Of 63 main-group ones, 59 kept their ionisation energies and adiabatic affinity within 0.05 eV (about 0.5% of an ionisation energy), and in 1 a value changed by over 0.2 eV or only one search found the ion. Of 57 with a transition metal, 54 kept their ionisation energies and adiabatic affinity within 0.05 eV (about 0.5% of an ionisation energy), and in none a value changed by over 0.2 eV or only one search found the ion.", "check_in_a_second_code": "Psi4 1.11 repeated ωB97M-V's single points for 56 small molecules drawn at random, from its own first guess and with no search for the electronic state. Of 99 adiabatic ionisation energies and affinities, 88 agree within 0.02 eV (about 0.2% of an ionisation energy, or 1% of an affinity), and 9 differ by over 0.1 eV. In 8 of those Psi4's total energies are the higher, as they would be if it stopped in a higher state. The median difference is 0.3 meV. ", "doubts": ["Some of these results are doubtful; see the notes after them."], "ionisation": {"vertical_ionisation_energy": {"eV": {"ωB97M-V": 6.23, "PBE0-D3(BJ)": 6.35, "r²SCAN-D4": 6.45, "B2GP-PLYP-D3(BJ)": 6.34, "CCSD(T)": 6.42}, "agreement": "They agree on its sign, and span 0.22 eV (4% of ωB97M-V's).", "of_which_eV": {"spin–orbit": 0.0}}, "adiabatic_ionisation_energy": {"eV": {"ωB97M-V": 6.21, "PBE0-D3(BJ)": 6.31, "r²SCAN-D4": 6.42, "B2GP-PLYP-D3(BJ)": 6.32, "CCSD(T)": 6.39}, "agreement": "They agree on its sign, and span 0.21 eV (3% of ωB97M-V's).", "of_which_eV": {"zero-point": 0.02, "spin–orbit": 0.0}}, "the_ion's_relaxation_from_the_neutral's_structure_in_ωB97M-V_eV": -0.04, "the_orbital_that_is_emptied_in_ωB97M-V": {"percent_on": {"Zr 4d": 53, "Zr 5s": 42}, "rms_radius_Å": 1.8, "without_that_electron_it_is_a": "doublet"}}, "attachment": {"vertical_electron_affinity": {"eV": {"ωB97M-V": 0.58, "PBE0-D3(BJ)": 0.77, "r²SCAN-D4": 0.81, "B2GP-PLYP-D3(BJ)": 0.63, "CCSD(T)": 0.7}, "agreement": "They agree on its sign, and span 0.23 eV (40% of ωB97M-V's).", "of_which_eV": {"spin–orbit": -0.01}}, "adiabatic_electron_affinity": {"eV": {"ωB97M-V": 0.68, "PBE0-D3(BJ)": 0.85, "r²SCAN-D4": 0.9, "B2GP-PLYP-D3(BJ)": 0.71, "CCSD(T)": 0.79}, "agreement": "They agree on its sign, and span 0.22 eV (32% of ωB97M-V's).", "of_which_eV": {"zero-point": 0.04, "spin–orbit": -0.01}}, "anion's_vertical_detachment_energy": {"eV": {"ωB97M-V": 0.71, "PBE0-D3(BJ)": 0.89, "r²SCAN-D4": 0.94, "B2GP-PLYP-D3(BJ)": 0.75, "CCSD(T)": 0.82}, "agreement": "They agree on its sign, and span 0.23 eV (32% of ωB97M-V's).", "of_which_eV": {"spin–orbit": -0.01}}, "the_ion's_relaxation_from_the_neutral's_structure_in_ωB97M-V_eV": -0.06, "the_extra_electron's_orbital_in_the_relaxed_anion_in_ωB97M-V": {"percent_on": {"Zr 4d": 85, "C 2p": 13}, "rms_radius_Å": 1.7, "without_that_electron_it_is_a": "triplet"}}, "breaking": {"a_threshold_is": "The least energy that an electron has to bring, for two parts at rest in their lowest forms. An ion can appear later than that, since no barrier or rate of breaking is calculated, and attachment happens only at the molecule's resonances, which aren't calculated either. A negative threshold means that the step gives out energy. To break a bond into neutrals or an ion pair, an electron usually has to excite the molecule first, which can take several eV more than the energy given. Only the breaks that are listed were calculated, and another, such as one within a ligand or the loss of H2 or HX, may need less.", "breaks": [{"parts": [{"species": "ZrCl", "name": "zirconium monochloride", "spins": {"ZrCl": "quartet", "ZrCl⁺": "triplet", "ZrCl⁻": "triplet"}, "in_ωB97M-V_eV": {"adiabatic ionisation energy": 6.52, "adiabatic electron affinity": 1.13}}, {"species": "Cp", "name": "cyclopentadienyl radical", "spins": {"Cp": "doublet", "Cp⁺": "triplet", "Cp⁻": "singlet"}, "in_ωB97M-V_eV": {"adiabatic ionisation energy": 8.32, "adiabatic electron affinity": 1.78}}], "thresholds": [{"bond dissociation energy at 0 K": "ZrCpCl → ZrCl + Cp", "eV": {"ωB97M-V": 4.98, "PBE0-D3(BJ)": 4.91, "r²SCAN-D4": 4.75, "B2GP-PLYP-D3(BJ)": 5.21, "CCSD(T)": 5.22}, "agreement": "They agree on its sign, and span 0.47 eV (9% of ωB97M-V's).", "of_which_eV": {"zero-point": -0.15, "spin–orbit": 0.0}}, {"dissociative ionisation": "e⁻ + ZrCpCl → ZrCl⁺ + Cp + 2 e⁻", "eV": {"ωB97M-V": 11.5, "PBE0-D3(BJ)": 11.53, "r²SCAN-D4": 11.42, "B2GP-PLYP-D3(BJ)": 11.67, "CCSD(T)": 11.69}, "agreement": "They agree on its sign, and span 0.27 eV (2% of ωB97M-V's).", "of_which_eV": {"zero-point": -0.14, "spin–orbit": 0.0}, "dissociation_energy_of_ZrCpCl⁺_into_these_in_ωB97M-V_eV": 5.29}, {"dissociative ionisation": "e⁻ + ZrCpCl → ZrCl + Cp⁺ + 2 e⁻", "eV": {"ωB97M-V": 13.3, "PBE0-D3(BJ)": 13.15, "r²SCAN-D4": 12.95, "B2GP-PLYP-D3(BJ)": 13.4, "CCSD(T)": 13.61}, "agreement": "They agree on its sign, and span 0.66 eV (5% of ωB97M-V's).", "of_which_eV": {"zero-point": -0.07, "spin–orbit": 0.0}, "dissociation_energy_of_ZrCpCl⁺_into_these_in_ωB97M-V_eV": 7.09}, {"dissociative attachment": "e⁻ + ZrCpCl → ZrCl⁻ + Cp", "eV": {"ωB97M-V": 3.85, "PBE0-D3(BJ)": 3.96, "r²SCAN-D4": 3.85, "B2GP-PLYP-D3(BJ)": 4.14, "CCSD(T)": 3.92}, "agreement": "They agree on its sign, and span 0.29 eV (8% of ωB97M-V's).", "of_which_eV": {"zero-point": -0.15, "spin–orbit": -0.01}, "dissociation_energy_of_ZrCpCl⁻_into_these_in_ωB97M-V_eV": 4.53}, {"dissociative attachment": "e⁻ + ZrCpCl → ZrCl + Cp⁻", "eV": {"ωB97M-V": 3.2, "PBE0-D3(BJ)": 3.18, "r²SCAN-D4": 3.06, "B2GP-PLYP-D3(BJ)": 3.38, "CCSD(T)": 3.4}, "agreement": "They agree on its sign, and span 0.34 eV (11% of ωB97M-V's).", "of_which_eV": {"zero-point": -0.14, "spin–orbit": 0.0}, "dissociation_energy_of_ZrCpCl⁻_into_these_in_ωB97M-V_eV": 3.88}, {"ion pair": "e⁻ + ZrCpCl → ZrCl⁺ + Cp⁻ + e⁻", "eV": {"ωB97M-V": 9.72, "PBE0-D3(BJ)": 9.8, "r²SCAN-D4": 9.73, "B2GP-PLYP-D3(BJ)": 9.84, "CCSD(T)": 9.88}, "agreement": "They agree on its sign, and span 0.16 eV (2% of ωB97M-V's).", "of_which_eV": {"zero-point": -0.14, "spin–orbit": 0.0}}]}, {"parts": [{"species": "ZrCp", "name": "(cyclopentadienyl)zirconium", "spins": {"ZrCp": "quartet", "ZrCp⁺": "triplet", "ZrCp⁻": "triplet"}, "in_ωB97M-V_eV": {"adiabatic ionisation energy": 5.34, "adiabatic electron affinity": 0.64}}, {"species": "Cl", "name": "chlorine atom", "spins": {"Cl": "doublet", "Cl⁺": "triplet", "Cl⁻": "singlet"}, "in_ωB97M-V_eV": {"adiabatic ionisation energy": 12.99, "adiabatic electron affinity": 3.59}}], "thresholds": [{"bond dissociation energy at 0 K": "ZrCpCl → ZrCp + Cl", "eV": {"ωB97M-V": 5.63, "PBE0-D3(BJ)": 5.47, "r²SCAN-D4": 5.54, "B2GP-PLYP-D3(BJ)": 5.74, "CCSD(T)": 5.66}, "agreement": "They agree on its sign, and span 0.27 eV (5% of ωB97M-V's).", "of_which_eV": {"zero-point": -0.04, "spin–orbit": -0.03}}, {"dissociative ionisation": "e⁻ + ZrCpCl → ZrCp⁺ + Cl + 2 e⁻", "eV": {"ωB97M-V": 10.98, "PBE0-D3(BJ)": 10.95, "r²SCAN-D4": 11.04, "B2GP-PLYP-D3(BJ)": 11.07, "CCSD(T)": 11.1}, "agreement": "They agree on its sign, and span 0.15 eV (1% of ωB97M-V's).", "of_which_eV": {"zero-point": -0.02, "spin–orbit": -0.04}, "dissociation_energy_of_ZrCpCl⁺_into_these_in_ωB97M-V_eV": 4.77}, {"dissociative ionisation": "e⁻ + ZrCpCl → ZrCp + Cl⁺ + 2 e⁻", "eV": {"ωB97M-V": 18.62, "PBE0-D3(BJ)": 18.44, "r²SCAN-D4": 18.57, "B2GP-PLYP-D3(BJ)": 18.63, "CCSD(T)": 18.57}, "agreement": "They agree on its sign, and span 0.19 eV (1% of ωB97M-V's).", "of_which_eV": {"zero-point": -0.04, "spin–orbit": -0.01}, "dissociation_energy_of_ZrCpCl⁺_into_these_in_ωB97M-V_eV": 12.41}, {"dissociative attachment": "e⁻ + ZrCpCl → ZrCp⁻ + Cl", "eV": {"ωB97M-V": 4.99, "PBE0-D3(BJ)": 4.86, "r²SCAN-D4": 4.9, "B2GP-PLYP-D3(BJ)": 5.07, "CCSD(T)": 4.78}, "agreement": "They agree on its sign, and span 0.29 eV (6% of ωB97M-V's).", "of_which_eV": {"zero-point": -0.05, "spin–orbit": -0.04}, "dissociation_energy_of_ZrCpCl⁻_into_these_in_ωB97M-V_eV": 5.67}, {"dissociative attachment": "e⁻ + ZrCpCl → ZrCp + Cl⁻", "eV": {"ωB97M-V": 2.05, "PBE0-D3(BJ)": 1.95, "r²SCAN-D4": 1.97, "B2GP-PLYP-D3(BJ)": 2.24, "CCSD(T)": 2.14}, "agreement": "They agree on its sign, and span 0.29 eV (14% of ωB97M-V's).", "of_which_eV": {"zero-point": -0.04, "spin–orbit": 0.01}, "dissociation_energy_of_ZrCpCl⁻_into_these_in_ωB97M-V_eV": 2.73}, {"ion pair": "e⁻ + ZrCpCl → ZrCp⁺ + Cl⁻ + e⁻", "eV": {"ωB97M-V": 7.39, "PBE0-D3(BJ)": 7.43, "r²SCAN-D4": 7.47, "B2GP-PLYP-D3(BJ)": 7.56, "CCSD(T)": 7.58}, "agreement": "They agree on its sign, and span 0.19 eV (3% of ωB97M-V's).", "of_which_eV": {"zero-point": -0.02, "spin–orbit": 0.0}}]}], "notes": ["In ωB97M-V the lowest dissociative ionisation here is e⁻ + ZrCpCl → ZrCp⁺ + Cl + 2 e⁻, at 10.98 eV. It's the lowest in the other methods too.", "In ωB97M-V the lowest dissociative attachment here is e⁻ + ZrCpCl → ZrCp + Cl⁻, at 2.05 eV. It's the lowest in the other methods too."]}, "structures": [{"species": "ZrCpCl", "spin": "triplet", "⟨S²⟩_in_ωB97M-V": 2.0, "spins_relaxed": ["singlet", "triplet"], "electronic_energies_of_other_low_spins_over_this_one_eV": {"singlet": {"ωB97M-V": 0.1, "PBE0-D3(BJ)": 0.15, "r²SCAN-D4": 0.15, "B2GP-PLYP-D3(BJ)": 0.14, "note": "This is a mixture of spins (⟨S²⟩ is 0.99 in ωB97M-V), so the pure singlet's gap may differ much. It's probably about twice as large."}}, "starts_relaxed": {"by the learned potential": 50, "by DFT": 2}, "in_ωB97X-D3(BJ)": {"parts": [{"part": "Zr", "count": 1, "Hirshfeld_charge_e": 0.42, "Hirshfeld_spin": 1.71}, {"part": "Cp", "count": 1, "distances_Å": {"Zr–C": [2.426, 2.436, 2.475, 2.493, 2.517]}, "Hirshfeld_charge_e": -0.12, "Hirshfeld_spin": 0.26}, {"part": "Cl", "count": 1, "distances_Å": {"Zr–Cl": 2.388}, "Hirshfeld_charge_e": -0.29, "Hirshfeld_spin": 0.03}], "angles_degrees": {"Cl–Zr–Cp": [176]}, "zero_point_energy_eV": 2.307, "atoms_Å": "Zr 0.000 0.000 0.000; C -1.383 -1.694 -1.246; C -1.059 -0.651 -2.140; C -1.676 0.538 -1.669; C -2.380 0.217 -0.475; C -2.193 -1.165 -0.221; H -1.047 -2.719 -1.321; H -0.460 -0.747 -3.033; H -1.656 1.501 -2.158; H -2.984 0.894 0.111; H -2.598 -1.718 0.614; Cl 1.878 0.756 1.266"}}, {"species": "ZrCpCl⁺", "spin": "doublet", "⟨S²⟩_in_ωB97M-V": 0.75, "spins_relaxed": ["doublet", "quartet"], "starts_relaxed": {"by the learned potential": 36, "by DFT": 5}, "in_ωB97X-D3(BJ)": {"parts": [{"part": "Zr", "count": 1, "Hirshfeld_charge_e": 0.93, "Hirshfeld_spin": 0.88}, {"part": "Cp", "count": 1, "distances_Å": {"Zr–C": [2.365, 2.396, 2.41, 2.465, 2.473]}, "Hirshfeld_charge_e": 0.23, "Hirshfeld_spin": 0.12}, {"part": "Cl", "count": 1, "distances_Å": {"Zr–Cl": 2.33}, "Hirshfeld_charge_e": -0.16, "Hirshfeld_spin": 0.01}], "angles_degrees": {"Cl–Zr–Cp": [172]}, "zero_point_energy_eV": 2.324, "atoms_Å": "Zr 0.000 0.000 0.000; C -1.854 0.541 -1.418; C -2.340 -0.187 -0.291; C -1.833 -1.517 -0.384; C -1.050 -1.604 -1.563; C -1.061 -0.342 -2.198; H -2.084 1.571 -1.660; H -3.014 0.188 0.468; H -2.040 -2.327 0.304; H -0.527 -2.485 -1.913; H -0.553 -0.092 -3.120; Cl 1.593 0.838 1.480"}}, {"species": "ZrCpCl⁻", "spin": "quartet", "⟨S²⟩_in_ωB97M-V": 3.75, "spins_relaxed": ["doublet", "quartet"], "electronic_energies_of_other_low_spins_over_this_one_eV": {"doublet": {"ωB97M-V": -0.03, "PBE0-D3(BJ)": 0.23, "r²SCAN-D4": 0.18, "B2GP-PLYP-D3(BJ)": 0.06, "note": "This is a mixture of spins (⟨S²⟩ is 0.98 in ωB97M-V), so the pure doublet's gap may differ much."}}, "starts_relaxed": {"by the learned potential": 36, "by DFT": 6}, "in_ωB97X-D3(BJ)": {"parts": [{"part": "Zr", "count": 1, "Hirshfeld_charge_e": -0.02, "Hirshfeld_spin": 2.34}, {"part": "Cp", "count": 1, "distances_Å": {"Zr–C": [2.448, 2.451, 2.453, 2.458, 2.459]}, "Hirshfeld_charge_e": -0.56, "Hirshfeld_spin": 0.61}, {"part": "Cl", "count": 1, "distances_Å": {"Zr–Cl": 2.482}, "Hirshfeld_charge_e": -0.42, "Hirshfeld_spin": 0.05}], "angles_degrees": {"Cl–Zr–Cp": [177]}, "zero_point_energy_eV": 2.27, "atoms_Å": "Zr 0.000 0.000 0.000; C -1.785 -1.633 -0.440; C -1.644 -0.849 -1.618; C -2.017 0.487 -1.304; C -2.389 0.529 0.069; C -2.245 -0.782 0.603; H -1.593 -2.693 -0.355; H -1.327 -1.209 -2.586; H -2.034 1.320 -1.992; H -2.739 1.399 0.606; H -2.466 -1.082 1.617; Cl 2.305 0.629 0.669"}}], "notes_on_the_results": {"doubts": ["The methods disagree on the spin of ZrCpCl⁻: the doublet is lower in ωB97M-V, by up to 0.03 eV. The relaxed ZrCpCl⁻ is taken as the quartet in every method.", "The doublet of ZrCl lies too close to its quartet to be sure of its spin.", "In the reference determinant of B2GP-PLYP-D3(BJ), ZrCl⁻ is a mixture of spins (⟨S²⟩ is 2.22, against 2.00 for a pure triplet), which makes B2GP-PLYP-D3(BJ) less sure.", "The doublet of ZrCp lies too close to its quartet to be sure of its spin.", "In ωB97M-V, ZrCp⁻ is a mixture of spins (⟨S²⟩ is 2.20, against 2.00 for a pure triplet), and no energy is corrected for that."]}, "run_times": ["search over shapes, conformers and spins, with the learned potential OrbMol-v2, 2 runs (11 to 12 atoms): 45 to 52 s each on 4 vCPUs (AMD EPYC).", "ωB97X-D3(BJ) relaxations of a neutral species, with its vibrations, and its single points in four functionals and with spin–orbit coupling, and its ions at that structure, its Hartree–Fock orbitals and its dipole in small fields, in PySCF, 2 runs (11 to 12 atoms): 787 to 2,683 s each on 8 vCPUs (AMD EPYC).", "CCSD(T) in a quadruple-zeta basis, in PySCF, 12 runs (11 to 12 atoms): 1,392 to 7,277 s each on 16 vCPUs (AMD EPYC, Intel Xeon).", "search over the ions' shapes, conformers and spins, with the learned potential OrbMol-v2, 3 runs (10 to 12 atoms): 28 to 65 s each on 4 vCPUs (AMD EPYC, Intel Xeon).", "ωB97X-D3(BJ) relaxations of a cation, with its vibrations, and its single points in four functionals and with spin–orbit coupling, in PySCF, 2 runs (11 to 12 atoms): 1,090 to 2,276 s each on 8 vCPUs (AMD EPYC).", "ωB97X-D3(BJ) relaxations of an anion, with its vibrations, and its single points in four functionals and with spin–orbit coupling, in PySCF, 2 runs (11 to 12 atoms): 2,088 to 2,914 s each on 8 vCPUs (AMD EPYC).", "ωB97X-D3(BJ) relaxations of a neutral species, with its vibrations, and its single points in four functionals and with spin–orbit coupling, and its ions at that structure, its Hartree–Fock orbitals and its dipole in small fields, in PySCF, 3 runs (1 to 10 atoms): 20 to 519 s each on 4 vCPUs (AMD EPYC).", "CCSD(T) in a quadruple-zeta basis, in PySCF, 6 runs (1 to 2 atoms): 6 to 272 s each on 4 vCPUs (AMD EPYC, Intel Xeon).", "ωB97X-D3(BJ) relaxations of a cation, with its vibrations, and its single points in four functionals and with spin–orbit coupling, in PySCF, 3 runs (1 to 10 atoms): 14 to 537 s each on 4 vCPUs (AMD EPYC).", "ωB97X-D3(BJ) relaxations of an anion, with its vibrations, and its single points in four functionals and with spin–orbit coupling, in PySCF, 3 runs (1 to 10 atoms): 13 to 441 s each on 4 vCPUs (AMD EPYC).", "CCSD(T) in a quadruple-zeta basis, in PySCF, 3 runs (10 atoms): 145 to 487 s each on 8 vCPUs (AMD EPYC, Intel Xeon)."]}